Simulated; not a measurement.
{"formula": "AgI3O8", "space_group": "Pnc2", "property": "point defect", "of": {"defect": "interstitial Ag"}, "method": {"name": "HSE06 supercell at one k-point, with the atoms held where r²SCAN left them after a search in PBEsol, and corrected for its size", "program": "VASP 6.6.1, with our DFT code for the band gap and the permittivities, and pydefect 0.10.1 for the correction"}, "notes": ["Charges from +3 to −1 were calculated, in a supercell of 96 atoms whose images lie 11.6 Å apart. There, at one mean-value k-point, away from Γ, VASP relaxed ten defect structures with PBEsol, and then, with r²SCAN, the best at each charge that the defect held. A relaxation stops, often at its first step in the second functional, once it is predicted to gain under 4 meV more in the first or 8 meV in the second, and that gain is counted. One that runs out of steps may have up to 50 meV left. The size correction (after Kumagai and Oba) uses a static permittivity of 8 to 22 by axis.", "Where Ag has a partly filled d or f shell, its levels are less sure, since its structures and spins come from semilocal functionals, and a hybrid too can misplace such a shell.", "Only its likeliest places were calculated, so a lower one may have been missed. Only the nearest neighbours are listed, so longer bonds may be left out.", "The remaining notes are on the crystal's structure and ground state.", "r²SCAN puts Cu's and Ag's filled d levels too high, so such a compound's gap is typically 0.8 to 1.5 eV too narrow, and can close.", "With spin–orbit coupling a gap in r²SCAN is usually too narrow, so it needn't be nearer the real one than the gap without."], "caution": "Some of these results are doubtful; see the notes after them.", "structure": {"cell": {"a": 8.19, "b": 8.168, "c": 11.74}, "sites": [["Ag", "2a", 0, 0, 0], ["Ag", "2b", 0.5, 0, 0.028], ["I", "2a", 0, 0, 0.5731], ["I", "2b", 0.5, 0, 0.4507], ["I", "4c", 0.2542, 0.2192, 0.8221], ["I", "4c", 0.2717, 0.7445, 0.705], ["O", "4c", 0.0526, 0.1655, 0.67], ["O", "4c", 0.079, 0.2454, 0.4124], ["O", "4c", 0.2348, 0.5689, 0.6152], ["O", "4c", 0.2336, 0.5903, 0.0877], ["O", "4c", 0.2755, 0.0031, 0.8461], ["O", "4c", 0.3331, 0.5445, 0.8531], ["O", "4c", 0.4188, 0.2387, 0.4379], ["O", "4c", 0.4876, 0.7382, 0.1822]], "relaxed_in": "r²SCAN", "starting_structure": "a measured one from the Crystallography Open Database"}, "values": {"host_band_gap_eV": 3.73, "stable_charges": [1, -1], "transition_levels": [{"charges": "+1/-1", "above_valence_band_eV": 2.1, "below_conduction_band_eV": 1.63}]}, "ground_state": {"method": "r²SCAN", "program": "our DFT code", "energy_above_hull_meV_per_atom": 0, "magnetic_order": "none"}, "notes_on_the_results": {"notes": ["VASP then ran HSE06 on three of the defect's structures and on the perfect cell, with the atoms held. Those are the states that were stable in r²SCAN or might become so, with any other spin that lay lowest in PBEsol but that neither of the two could hold, and the hybrid hasn't tested any other charge. The valence-band top is the perfect cell's highest level, moved by r²SCAN's step from its k-point to the true top, and the gap of 3.7 eV is HSE06's by our DFT code. These values leave out spin–orbit coupling, which narrows the ground state's gap by 0.22 eV.", "As the Fermi level rises through the gap, the defect's charge goes from +1 to −1. (+1/−1) lies 2.10 eV above the valence-band top and 1.63 eV below the conduction-band bottom. It takes more than one electron at once (negative U), and there the charge 0 lies 0.64 eV higher.", "Counting from the valence-band top, the study from r²SCAN's energies, in the same gap, has (+1/−1) at 2.06 eV.", "At a charge of +1, it has 4 O at 2.22 to 2.42 Å. At a charge of −1, it has 2 O at 2.16 Å, and one O atom has moved 1.4 Å towards it.", "At a charge of −1, HSE06 leaves a force of 0.7 eV/Å, net of any in the perfect cell, on an atom, so that state might gain up to some tenths of an eV by relaxing.", "HSE06 often makes so wide a gap too narrow, by a few tenths of an eV or, in the widest, by over 2 eV, so levels may lie further from one edge or both than is given, and one just inside the true gap may be missed.", "The remaining notes are on the crystal's structure and ground state.", "The ground state's band edges weren't searched for again with spin–orbit coupling, so its gap with that may be too wide."], "on_the_method": {"known_error": "This sort of defect wasn't checked systematically, but donors' levels deeper than 0.1 eV were 0.3 eV from measured ones on average, and anion vacancies' 0.5 eV."}}, "run_times": {"this_property": ["Our DFT code, r²SCAN single point (48 atoms, 18 k-points): 40 s on 4 vCPUs (AMD EPYC).", "Our DFT code, HSE06 single point with band energies (48 atoms, 18 k-points, bands at 2 k-points): 9.1 min on 32 vCPUs (AMD EPYC).", "Our DFT code, r²SCAN single point with band energies (48 atoms, 24 k-points, bands at 4 k-points): 23 s on 16 vCPUs (AMD EPYC).", "Our DFT code, r²SCAN DFPT Γ-point phonons, permittivity and Born charges with their ground state (48 atoms, 24 k-points, further k-points of its own for the field's response): 8.5 min on 16 vCPUs (AMD EPYC).", "pydefect, finite-size charge corrections, 20 runs: 2 to 7 s each on 4 vCPUs, summing to 55 s.", "Its runs, timed or not, include those on the perfect crystal, and the semilocal search for the defect's structures."]}}